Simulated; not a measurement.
{"formula": "Rb2CuTaTe4", "space_group": "Fddd", "property": "Bader charges", "method": {"name": "r²SCAN+rVV10, with Bader's analysis of the density", "program": "our DFT code", "known_error": "In our tests on over 100 crystals, our DFT code's and VASP's mean charges of an element differed by 0.01 e in the median, and by about 0.3 e at most, in perchlorates, where our DFT code's match a calculation with all the electrons."}, "notes": ["A Bader charge is not an oxidation state: in a salt it's usually smaller, and in an alloy it also counts how the atoms share the space.", "Our own script averages the atoms' charges, and gives any maximum of the density on a bond between two like atoms of a non-metal or metalloid to those atoms.", "The values leave out spin–orbit coupling.", "The remaining notes are on the crystal's structure and ground state.", "r²SCAN+rVV10 puts Cu's and Ag's filled d levels too high, so such a compound's gap is typically 0.6 to 1.1 eV too narrow, and can close."], "structure": {"origin_choice": 2, "cell": {"a": 6.006, "b": 14.703, "c": 26.145}, "sites": [["Rb", "16g", 0.125, 0.125, 0.3069], ["Cu", "8a", 0.125, 0.125, 0.125], ["Ta", "8b", 0.125, 0.125, 0.625], ["Te", "32h", 0.127, 0.273, 0.817]], "relaxed_in": "r²SCAN+rVV10", "starting_structure": "a calculated one from the Alexandria database"}, "values": {"mean_charges_e": {"Rb": 0.81, "Cu": 0.14, "Ta": 1.42, "Te": -0.79}, "mean_basin_volumes_Å3": {"Rb": 30.3, "Cu": 16.2, "Ta": 18.3, "Te": 48.3}}, "ground_state": {"method": "r²SCAN+rVV10", "program": "our DFT code", "energy_above_hull_meV_per_atom": 7, "magnetic_order": "none"}, "run_times": {"this_property": ["Our DFT code, r²SCAN+rVV10 single point with Bader charges (16 atoms, 80 k-points): 21 s on 16 vCPUs (Intel Xeon)."]}}